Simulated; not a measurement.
{"formula": "Tl2CuF8", "space_group": "C2/m", "property": "effective masses", "method": {"name": "r²SCAN without spin–orbit coupling or phonons, as the bare bands' conductivity masses, averaged over each edge's carriers at 300 K", "program": "The DFT code and BoltzTraP2 26.3.1", "known_error": "We have no test on magnets or on bands as narrow as its holes', whose masses depend strongly on the functional, and whose real carriers often hop as small polarons."}, "notes": ["A carrier's mass is the harmonic mean over directions.", "The distance to the next band is the least at one k-point, among the states within 0.1 eV of the edge.", "The moments are held in their order, which a real crystal may have lost at 300 K. Another order, even of nearly the same energy, can halve or double a heavy mass.", "Values are capped at 50 mₑ. A heavier mass is only rough, and the interpolation's noise can make it far too light.", "The remaining notes are on the crystal's structure and ground state.", "r²SCAN can choose the wrong magnetic order, or give one to a crystal that really has none."], "caution": "Some of these results are doubtful; see the notes after them.", "structure": {"cell": {"a": 9.142, "b": 6.893, "c": 4.754, "beta": 105.73}, "sites": [["Tl", "4i", 0.324, 0, 0.6008], ["Cu", "2a", 0, 0, 0], ["F", "4i", 0.1236, 0, 0.7508], ["F", "4i", 0.426, 0, 0.22], ["F", "8j", 0.1509, 0.1946, 0.2621]], "relaxed_in": "r²SCAN", "starting_structure": "a calculated one from the Alexandria database"}, "values": {"electron_mass_mₑ": 0.43, "electron_masses_by_direction_mₑ": {"along b": 0.41, "at 18° from a": 0.43, "at 18° from the normal to the ab plane": 0.47}, "electron_density_of_states_mass_mₑ": 0.43, "effective_density_of_conduction_states_at_300_K_per_cm3": 7e+18, "distance_to_the_next_conduction_band_of_its_spin_eV": 0.75, "hole_mass_mₑ": 4.0, "hole_masses_by_direction_mₑ": {"at 24° from [101]": 2.0, "along b": 4.1, "at 12° from [10−1]": "over 50"}, "hole_density_of_states_mass_mₑ": 5.9, "effective_density_of_valence_states_at_300_K_per_cm3": 3.6e+20, "distance_to_the_next_valence_band_of_its_spin_eV": 0.69}, "ground_state": {"method": "r²SCAN", "program": "dft", "energy_above_hull_meV_per_atom": 20, "magnetic_order": "antiferromagnetic"}, "notes_on_the_results": {"notes": ["Holes: 2.00 mₑ at 24° from [101], 4.08 along b and 1100 at 12° from [10−1], with a harmonic mean of 4.02. Their density-of-states mass, with all bands and valleys, is 5.94 mₑ. At the edge's own wavevector, the next band of its spin lies 0.71 eV lower. Among the states within 0.1 eV of the edge, that vertical distance falls to about 0.69 eV.", "The gap of these bands, 0.16 eV, is well under HSE06's, 2.23, but HSE06 can overstate the gaps of such compounds, so either may be the nearer.", "The magnetic cell is twice as large as the crystal's primitive cell. That folds the bands, so the next band can be the same one, brought from another wavevector.", "The remaining notes are on the crystal's structure and ground state.", "Without a U, the gap in r²SCAN of a compound with moments on an open d shell can be several times too narrow."]}, "run_times": {"this_property": ["r²SCAN single point with band energies, 6 runs (22 atoms, 144 k-points, spin-polarised): from 19 s (bands at 170 k-points) to 48 s (bands at 320 k-points) on 16 vCPUs, summing to 3.8 min.", "BoltzTraP2, band interpolation and Boltzmann transport (22 atoms, 4 bands, 510 irreducible k-points): 17 s on 4 vCPUs (AMD EPYC).", "Together these used 61 vCPU-minutes."]}}